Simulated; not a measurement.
{"formula": "PdPt2Sb2", "space_group": "R-3m", "property": "relaxed structure and formation energy", "method": {"name": "r²SCAN", "program": "our DFT code", "known_error": "On compounds other than oxides and halides in our tests, it missed measured formation enthalpies by 0.06 eV per atom and volumes by 1.6% on average. Its competing phases and elements may have used any of our builds. Put on one zero, their energies agreed within 0.13 meV per atom in nine of ten, but about one magnetic run in fifty ended in another state."}, "notes": ["A learned potential took the relaxation's first steps, and DFT finished it. No distortion of lower symmetry was looked for, except any that an order of spins or orbitals brings, so the crystal may be unstable against one.", "The values with spin–orbit coupling rest on a further run, with no atom moved. All the others leave it out. In our tests on six compounds, our DFT code and VASP differed by 0.01 eV per atom on average in the coupling's effect on the formation energy.", "The hull is built from a list of measured and predicted phases of these elements, in the same method. Most of those were relaxed by a learned potential and then loosely by DFT, which in a few left the potential's cell as it was.", "In our tests the cohesive energies of 22 transition metals missed by 0.4 eV per atom on average, and a compound carries its elements' errors in proportion.", "The states at the Fermi level are averaged over about 0.1 eV.", "The formation energy is relative to fcc Pd (ferromagnetic in r²SCAN, unlike the real metal; the moments lower that metal by about 10 meV per Pd atom), fcc Pt and rhombohedral Sb.", "Our list of phases has no other structure of this formula, so none was compared."], "structure": {"cell": {"a": 4.031, "c": 21.258}, "sites": [["Pd", "3a", 0, 0, 0], ["Pt", "6c", 0, 0, 0.1312], ["Sb", "6c", 0, 0, 0.4079]], "relaxed_in": "r²SCAN", "before_relaxation": {"source": "a calculated one from the Alexandria database", "space_group": "R-3m", "cell": {"a": 4.068, "c": 21.306}, "sites": [["Pd", "3a", 0, 0, 0], ["Pt", "6c", 0, 0, 0.1315], ["Sb", "6c", 0, 0, 0.408]]}}, "values": {"formation_energy_eV_per_atom": -0.422, "energy_above_hull_meV_per_atom": 2, "cohesive_energy_eV_per_atom": 4.53, "band_gap_eV": 0.0, "states_at_fermi_level_per_eV_per_atom": 0.35, "unenhanced_sommerfeld_coefficient_mJ_per_K2_per_mol_of_atoms": 0.83, "density_g_per_cm3": 12.33, "volume_Å3_per_atom": 19.94, "magnetic_order": "none", "formation_energy_with_spin_orbit_eV_per_atom": -0.394, "band_gap_with_spin_orbit_eV": 0.0, "states_at_fermi_level_with_spin_orbit_per_eV_per_atom": 0.36, "dimensions_of_bonding": 3, "is_polar": false, "nearest_neighbours_Å": {"Pt–Sb": 2.62, "Pd–Pt": 2.79}, "neighbours": {"Pd": "2 Pt at 2.79 Å and 6 Sb at 2.82 Å", "Pt": "3 Sb at 2.62 Å, 3 Pt at 2.77 Å and 1 Pd at 2.79 Å", "Sb": "3 Pt at 2.62 Å and 3 Pd at 2.82 Å"}, "shortest_distances_of_other_pairs_Å": {"Sb–Sb": 3.92}, "lowest_mixture_of_other_formulas": [{"formula": "Pt3Sb2", "space_group": "R32", "share_of_atoms": 0.594, "formation_energy_eV_per_atom": -0.387, "structure_is_from": "our own calculations"}, {"formula": "Pd8Sb3", "space_group": "R-3c", "share_of_atoms": 0.275, "formation_energy_eV_per_atom": -0.45, "structure_is_from": "the Materials Project"}, {"formula": "PtSb2", "space_group": "Pa-3", "share_of_atoms": 0.131, "formation_energy_eV_per_atom": -0.53, "structure_is_from": "the Materials Project"}], "energy_above_that_mixture_meV_per_atom": 2}, "notes_on_the_results": {"notes": ["The relaxed crystal is itself among the listed phases, one from Alexandria.", "No lower state came from starting with parallel or opposed spins."]}, "run_times": {"relaxation_and_ground_state": ["The learned potential PET-MAD, first guess at the structure, which DFT may not use (5 atoms): 10 s on 4 vCPUs (AMD EPYC).", "Our DFT code, r²SCAN single point, 7 runs: from 6 s (5 atoms, 392 k-points, light settings) to 16 s (10 atoms, 196 k-points, spin-polarised, light settings) on 4 vCPUs (AMD EPYC), summing to 71 s.", "Our DFT code, r²SCAN single point, 2 runs (10 atoms, 196 k-points, spin-polarised, light settings): 10 to 11 s each on 16 vCPUs (AMD EPYC).", "Our DFT code, r²SCAN relaxation (5 atoms, 400 k-points, 5 steps): 13 s on 4 vCPUs (AMD EPYC).", "Our DFT code, r²SCAN single point with band energies (5 atoms, 500 k-points, bands at 213 k-points): 10 s on 4 vCPUs (AMD EPYC).", "Our DFT code, r²SCAN single point with density of states (5 atoms, 196 k-points, 1,568-point k-mesh for the density of states): 11 s on 4 vCPUs (AMD EPYC).", "Our DFT code, r²SCAN+SOC single point with density of states (5 atoms, 196 k-points, 1,568-point k-mesh for the density of states): 13 s on 16 vCPUs (AMD EPYC).", "Together these used 17 vCPU-minutes."]}}